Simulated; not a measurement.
{"formula": "Y2Ni3Si5", "space_group": "Ibam", "property": "optical response and colour of a metal", "method": {"name": "r²SCAN", "program": "dft", "known_error": "In our tests on 21 metals, its reflectance near 633 nm missed the measured one by 4 percentage points in the median, but by 19 to 28 in copper, TiN and AuAl₂, and in an earlier test by 38 in VN."}, "notes": ["The spectrum is that of independent particles, without local fields or spin–orbit coupling. The free electrons' damping isn't calculated, but taken as 0.1 eV. The transitions between bands are smeared by 0.1 eV, and their lifetimes, which would smooth peaks and dips, are left out.", "A reflectance is a flat surface's at normal incidence, and the colour is that of its mirror reflection in daylight. They and ε are means over polarisations. The film is free-standing and has that mean ε, and the sunlight is AM1.5G. The sphere is far smaller than the wavelength, and a value for a range is a mean over photon energy.", "The lowest plasmon is taken as the first energy at which ε₁ rises through zero with an ε₂ under 2, or under 5 if that zero is sharp. The strongest peak of energy loss can lie far higher. Over 8 eV ε₁ often grazes zero, so the plasmon can be many eV wide, and another zero could have counted. Its energy hasn't been tested against measurement."], "values": {"unscreened_plasma_energy_of_free_electrons_eV": 3.36, "least_unscreened_plasma_energy_over_polarisations_eV": 2.69, "polarisation_of_plasmon_and_onset": "along c", "lowest_plasmon_eV": 17.84, "interband_onset_eV": null, "reflectance_percent": {"450 nm": 48, "550 nm": 48, "633 nm": 49, "650 nm": 49}, "permittivity_at_633_nm": {"ε1": 3.8, "ε2": 18}, "interband_ε2": {"0.5 eV": 63, "0.75 eV": 46, "1 eV": 37, "1.25 eV": 27, "1.5 eV": 20, "2 eV": 18, "3 eV": 15, "5 eV": 11}, "colour_CIELAB": {"L*": 75, "a*": 0, "b*": 0, "C*": 0}, "sunlight_absorbed_by_an_opaque_piece_percent": 45, "daylight_through_a_10_nm_film_percent": 25, "width_of_hyperbolic_range_eV": 0.0, "absorption_of_a_small_sphere_in_water_um2_per_um3": {"400 to 700 nm": 14, "700 to 1350 nm": 5.9}, "mean_interband_ε2_from_800_to_2500_nm": 36}, "structure": {"cell": {"a": 9.553, "b": 11.052, "c": 5.637}, "sites": [["Y", "8j", 0.2371, 0.3693, 0], ["Ni", "4a", 0, 0, 0.25], ["Ni", "8j", 0.1136, 0.6334, 0], ["Si", "4b", 0.5, 0, 0.25], ["Si", "8g", 0, 0.236, 0.25], ["Si", "8j", 0.1503, 0.108, 0]], "relaxed_in": "r²SCAN", "starting_structure": "a calculated one from the Materials Project"}, "ground_state": {"method": "r²SCAN", "program": "dft", "energy_above_hull_meV_per_atom": 0, "magnetic_order": "none"}, "notes_on_the_results": {"notes": ["The free electrons' plasma energy is 3.36 eV (2.7 along a, 3.5 along b and 3.8 along c). The plasmon is given for light polarised along c, where the crystal conducts best. That polarisation's ε₁ first rises through zero at 1.65 eV, but with an ε₂ of 18 that is too damped to count as a plasmon. The lowest zero that is sharp, or has little loss, is the plasmon at 17.84 eV.", "For light polarised along c, the ε₂ of the transitions between bands is already over 1 at 0.3 eV, the lowest energy that is looked at, so no onset is given. A clear window, in which it stays under 1 just above the plasmon, is looked for only where the plasmon lies under 5 eV.", "The absorption of a small sphere of it in water has no strong, clear peak between 0.5 and 5 eV, but rises to 46 μm² per μm³ by 5 eV. The sphere's plasmon needs ε₁ near −3.5 and a small ε₂.", "From 0.35 eV to 1.34 eV, ε₁ is negative for one polarisation and positive for another, and that is the widest of several such stretches. But to count as hyperbolic it has to be larger in size than ε₂ in both, and no such range is 0.05 eV wide. Within that stretch it comes nearest at 0.67 eV, where ε is 10 + 54i along a, −15 + 50i along b and −17 + 44i along c."]}, "run_times": {"this_property": ["r²SCAN single point with independent-particle optics (20 atoms, 256 k-points, 141 empty bands): 37 min on 16 vCPUs (AMD EPYC)."]}}